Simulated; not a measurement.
{"formula": "Sr(SCN)2", "space_group": "C2/c", "property": "point defect", "of": {"defect": "Mn on Sr's site"}, "method": {"name": "r²SCAN supercell at one k-point, searched from several starting structures in PBEsol, corrected for its size, and set against HSE06's band edges", "program": "VASP 6.6.1, with our DFT code for the band edges and the permittivity, and pydefect 0.10.1 for the correction", "known_error": "Twenty-nine levels of Ti to Cu, nearly all in tetrahedral semiconductors, were 0.2 eV from measured ones on average, but both in gaps of over 3.5 eV were 0.8 too high; formation energies were 0.5 eV off for Schottky and Frenkel pairs, nearly all in halides, and a like calculation of neutral oxygen vacancies was 0.8 eV off."}, "notes": ["Charges from +5 to −3 were calculated, in a supercell of 56 atoms whose images lie 10.5 Å apart. There, at one mean-value k-point, away from Γ, VASP relaxed 54 defect structures with PBEsol, and then, with r²SCAN, the best at each charge that the defect held. A relaxation stops, often at its first step in the second functional, once it is predicted to gain under 4 meV more in the first or 8 meV in the second, and that gain is counted. One that runs out of steps may have up to 50 meV left. The size correction (after Kumagai and Oba) uses a static permittivity of 5.4 to 6.9 by axis.", "Only the nearest neighbours are listed, so longer bonds may be left out.", "The remaining notes are on the crystal's structure and ground state.", "The gap in r²SCAN is typically 20 to 30% too narrow, by our tests."], "caution": "Some of these results are doubtful; see the notes after them.", "structure": {"cell": {"a": 10.012, "b": 6.613, "c": 8.127, "beta": 90.42}, "sites": [["Sr", "4e", 0, 0.095, 0.25], ["C", "8f", 0.1182, 0.3594, 0.8957], ["N", "8f", 0.0592, 0.2187, 0.9467], ["S", "8f", 0.2012, 0.4502, 0.3228]], "relaxed_in": "r²SCAN", "starting_structure": "a measured one from the Crystallography Open Database"}, "values": {"stable_charges": null, "transition_levels": null, "formation_energy_with_fermi_level_at_valence_band_top_eV": null, "formation_energy_with_fermi_level_in_mid_gap_eV": null}, "ground_state": {"method": "r²SCAN", "program": "our DFT code", "energy_above_hull_meV_per_atom": 144, "magnetic_order": "none"}, "notes_on_the_results": {"notes": ["The band edges are HSE06's, by our DFT code, 5.0 eV apart. Aligned by the mean electrostatic potential, HSE06's valence-band top lies 0.41 eV below r²SCAN's, and its conduction-band bottom 0.35 eV above r²SCAN's, whose gap is 4.25 eV with the supercell's settings. Unless it is said below, a deep level stays put while those edges move, so its depth changes by that edge's shift.", "The defect's levels aren't settled, since the perfect crystal itself may gain by the distortion that the defect sets off.", "What follows is what came out all the same, and none of it is settled. As the Fermi level rises through the gap, the defect's charge goes from +1 to 0, then −1, then −2, then −3. (+1/0) lies 0.45 eV above the valence-band top and 4.55 eV below the conduction-band bottom. (0/−1) lies 3.74 eV above the valence-band top and 1.27 eV below the conduction-band bottom. (−1/−2) lies 4.94 eV above the valence-band top and 0.06 eV below the conduction-band bottom. (−2/−3) lies 4.99 eV above the valence-band top and 0.02 eV below the conduction-band bottom.", "At a charge of +1, with four unpaired electrons and 90% of the atoms' spin on one Mn, it has 3 N at 1.99 to 2.05 Å and 2 S at 2.56 to 2.63 Å, where Sr had 4 N at 2.68 Å and 4 S at 3.15 to 3.20 Å (of which 1 N is now 3.68 Å away and 2 S are now 3.47 to 3.93 Å away), and lies 0.8 Å off the site, and one N atom has moved 0.8 Å towards the defect's site. At a charge of 0, with five unpaired electrons and 96% of the atoms' spin on one Mn, it has 3 N at 2.13 to 2.21 Å and 2 S at 2.66 to 2.93 Å, where Sr had 4 N at 2.68 Å and 4 S at 3.15 to 3.20 Å (of which 1 N is now 3.60 Å away and 2 S are now 3.49 to 3.75 Å away), and lies 0.7 Å off the site. At a charge of −1, with four unpaired electrons and 91% of the atoms' spin on one Mn, it has 1 C at 2.05 Å, 3 N at 2.05 to 2.19 Å and 1 S at 2.52 Å, where Sr had 4 N at 2.68 Å and 4 S at 3.15 to 3.20 Å (of which 1 N is now 4.10 Å away and 3 S are now 3.73 to 4.29 Å away), and lies 1.3 Å off the site. At a charge of −2, with five unpaired electrons and 91% of the atoms' spin on one Mn, it has 1 C at 1.99 Å, 3 N at 2.10 to 2.21 Å and 1 S at 2.61 Å, where Sr had 4 N at 2.68 Å and 4 S at 3.15 to 3.20 Å (of which 1 N is now 4.17 Å away and 3 S are now 3.80 to 4.35 Å away), and lies 1.3 Å off the site, and one C atom has moved 0.7 Å towards the defect's site. At a charge of −3, with four unpaired electrons and 91% of the atoms' spin on one Mn, it has 3 N at 2.01 to 2.18 Å, 1 C at 2.05 Å and 1 S at 2.51 Å, where Sr had 4 N at 2.68 Å and 4 S at 3.15 to 3.20 Å (of which 1 N is now 4.05 Å away and 3 S are now 3.75 to 4.30 Å away), and lies 1.2 Å off the site, and one C atom has moved 1.1 Å off its site.", "Formation energy, not settled: 1.70 eV with the Fermi level in mid-gap (1.25 eV at the valence-band top and 0.35 eV at the conduction-band bottom), with chemical potentials, counted from the elements at 0 K, of −2.35 eV for Mn and −4.93 eV for Sr, in equilibrium with elemental S, solid SrS from the Materials Project and solid MnS₂ (structure by analogy). By these energies the crystal can't form from N₂ at 1000 K and 1 bar (−1.03 eV for N), so, of the growths that its competing phases allow, the one that needs the least of that gas is taken, whether or not it is the best. These energies put the crystal 140 meV per atom above its competing phases of other formulas, so it is taken as level with them, which narrows the chemical potentials' range or fixes them.", "At a charge of −1 the defect can capture a hole from the valence-band top, which frees 3.74 eV. Its luminescence isn't settled, since its levels aren't, so these numbers are only for information. The atoms then move, by 7.7 amu^½ Å in mass-weighted distance, and give 1.91 eV to phonons, so the emission peaks at 1.83 eV. Of that relaxation, 0.28 eV is the correction for the cell's size, mostly for the ions' polarisation beyond it. The motion and its forces are only those within the cell. By the forces that set off that motion, the phonons' mean energy is 60 meV, and so the Huang–Rhys factor is 32. That makes the band 0.80 eV wide at half its height in the cold, and 0.88 eV at 300 K. The two states' parabolas cross 0.44 eV up, which is the classical barrier to capture without light. Any error in HSE06's gap passes into these energies.", "At a charge of +5 and +3 at least one starting structure didn't settle, or rearranged the whole cell, and is left out. Where Mn has a partly filled d or f shell, its levels are less sure, since r²SCAN misplaces such a shell. That near the conduction-band bottom, and at so high a charge, (−1/−2) and (−2/−3) may not lie in the gap at all, given the error of the correction for the cell's size."]}, "run_times": {"this_property": ["Our DFT code, r²SCAN single point (14 atoms, 45 k-points): 9 s on 4 vCPUs (AMD EPYC).", "Our DFT code, HSE06 single point with band energies (14 atoms, 24 k-points, bands at 8 k-points): 95 s on 16 vCPUs (AMD EPYC).", "Our DFT code, r²SCAN single point with band energies (14 atoms, 75 k-points, bands at 4 k-points): 10 s on 4 vCPUs (AMD EPYC).", "Our DFT code, r²SCAN DFPT Γ-point phonons, permittivity and Born charges with their ground state (14 atoms, 45 k-points, further k-points of its own for the field's response): 19 s on 16 vCPUs (AMD EPYC).", "pydefect, finite-size charge corrections, 64 runs: 1 to 4 s each on 4 vCPUs, summing to 2.4 min.", "Its runs, timed or not, include those on the perfect crystal, and any on an element, but not those behind its hull of competing phases."]}}